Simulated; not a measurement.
{"material": "amorphous Si₃₇Al₃₅La₂₈ oxide", "nominal_atomic_percent": {"Al": 13.04, "La": 10.43, "O": 62.76, "Si": 13.78}, "how_its_cells_were_made": "The learned potential PET-MAD-S 1.6 cooled 6 melts of about 102 atoms (starting temperature 3900 to 4400 K) at 85 to 96 K/ps, with its pressure corrected to DFT's, to 45% of their starting temperature, and then to 300 K in a few ps. VASP, in r²SCAN+rVV10 without spin, then relaxed each glass's atoms and volume at 0 K. Springs kept the hot anions from pairing. So fast a quench leaves more disorder than a real glass has, and the composition may really crystallise or unmix.", "cell": "Number 4 of 6. One cell's values scatter about the glass's.", "atoms_in_the_cell": {"Al": 13, "La": 11, "O": 64, "Si": 14}, "structure": {"method": "A learned potential's quench, last relaxed in r²SCAN+rVV10 by our DFT code.", "cubic_cell_side_angstrom": 11.08, "positions_angstrom": {"Al": [[7.92, 10.86, 7.76], [0.86, 10.75, 0.62], [10.77, 7.66, 7.15], [2.77, 1.17, 5.3], [1.22, 5.26, 1.47], [1.34, 9.81, 8.67], [4.46, 5.65, 2.26], [9.88, 6.81, 1.45], [0.85, 3.56, 6.46], [8.11, 0.38, 4.98], [7.74, 4.74, 2.64], [0.13, 4.15, 9.47], [5.43, 1.06, 6.73]], "La": [[10.68, 6.03, 4.45], [6.23, 4.41, 8.33], [2.79, 6.16, 7.62], [0.01, 10.95, 5.87], [5.54, 6.48, 5.11], [6.62, 7.87, 1.9], [8.59, 10.06, 10.86], [10.41, 2.95, 1.14], [5.08, 2.54, 3.31], [4.45, 9.42, 10.36], [3.07, 9.09, 3.33]], "O": [[5.15, 6.24, 0.59], [6.44, 2.6, 10.44], [8.35, 9.93, 6.09], [7.7, 6.56, 9.05], [7.04, 0.38, 9.22], [2.88, 9.15, 8.12], [7.79, 3.35, 1.59], [10.81, 0.02, 10.36], [7.14, 0.83, 6.51], [6.77, 0.61, 3.88], [8.7, 1.37, 0.31], [2.77, 6.91, 10.13], [9.52, 7.63, 5.89], [3.78, 4.58, 3.63], [1.82, 4.52, 5.35], [4.9, 10.5, 7.09], [0.17, 9.27, 7.51], [9.98, 7.93, 2.88], [5.37, 2.13, 8.14], [3.05, 5.26, 1.09], [10.7, 9.97, 1.56], [10.28, 4.01, 6.01], [3.69, 2.22, 1.62], [4.58, 7.19, 3.13], [0.97, 1.37, 1.38], [0.73, 9.49, 3.98], [1.13, 4.32, 8.03], [6.51, 9.01, 11.01], [9.11, 1.85, 5.14], [2.57, 10.74, 1.28], [1.7, 6.13, 3.24], [4.17, 4.89, 9.51], [4.56, 0.57, 10.16], [1.12, 0.46, 8.33], [5.19, 10.02, 2.55], [5.38, 7.85, 8.74], [7.06, 7.63, 6.78], [4.39, 1.78, 5.51], [2.62, 10.55, 5.83], [9.6, 4.9, 9.91], [10.53, 5.25, 2.03], [7.6, 3.83, 6.47], [6.32, 1.13, 1.48], [7.92, 9.19, 8.58], [10.69, 2.48, 9.46], [0.68, 6.96, 0.75], [2.99, 8.25, 1.15], [7.79, 10.02, 2.01], [4.75, 5.29, 6.83], [3.92, 8.24, 5.82], [7.33, 8.02, 4.34], [9.25, 7.46, 10.98], [9.52, 10.55, 3.99], [9.58, 0.46, 8.04], [1.37, 3.73, 2.74], [0.94, 6.82, 6.33], [2.67, 0.94, 3.57], [10.36, 6.98, 8.65], [8.63, 4.32, 4.1], [1.32, 1.92, 5.95], [6.03, 4.91, 2.95], [1.41, 9.21, 10.39], [8.22, 6.21, 1.93], [0.86, 4.28, 11.05]], "Si": [[3.85, 5.76, 10.8], [10.43, 9.5, 3.1], [5.77, 1.35, 9.53], [10.79, 0.95, 9.03], [2.52, 1.18, 1.95], [8.82, 3.43, 5.5], [7.34, 2.12, 0.65], [9.25, 6.47, 9.68], [6.53, 10.89, 2.47], [1.86, 7.83, 0.12], [3.64, 9.57, 6.71], [8.08, 8.36, 5.7], [6.93, 7.9, 8.42], [2.18, 4.65, 3.79]]}}, "density": {"method": "The volume that VASP's r²SCAN+rVV10 gave after the learned potential's quench.", "known_error": "It was 4% from the measured density (root mean square) in 45 oxide glasses and dense films.", "g_per_cm3": 4.02}, "thermal_conductivity": {"method": "Calculated by the harmonic theory of Allen and Feldman, in r²SCAN+rVV10 without spin, by our plane-wave PAW DFT code. That relaxed the cell's atoms again at its volume, to 0.003 eV/Å, and found its force constants by perturbation theory, at 500 eV and Γ. They were interpolated to 4×4×4 wavevectors, with the long-ranged forces of the Born charges. A mode's diffusivity sums its couplings to the others by the heat flux, and we gave that sum's delta function a Gaussian's standard deviation of 1.3 meV, which is four spacings of the lower half of the modes. The modes have Bose–Einstein statistics, and the structure is frozen at every temperature. Anharmonicity, the long free paths of sound waves, any electrons' heat and a film's interfaces are left out.", "known_error": "It usually reads low, and it failed its check on films. For about 55 bulk oxide glasses at room temperature, it gave a median 0.8 of the measured value, and 0.65 to 1.1 for eight in ten. About a quarter of those were measured as diffusivities, which we multiplied by our own heat capacities. For 19 oxide and nitride films the median was 0.8 too, but that range was 0.5 to 1.6, and it predicted the changes between one laboratory's films no better than assuming none. In–Zn and In–Ga–Zn oxides read 0.45 to 0.75, and no oxide of Hf or Zr could be checked. Other temperatures are nearly unchecked, and the cold values can be much lower still, as Si₃N₄'s was at 100 K.", "at_300_k_w_per_m_k": 0.774, "along_x_y_and_z_at_300_k_w_per_m_k": [0.748, 0.716, 0.858], "by_temperature_w_per_m_k": {"100 K": 0.374, "150 K": 0.525, "200 K": 0.635, "250 K": 0.715, "300 K": 0.774, "400 K": 0.852, "500 K": 0.898, "600 K": 0.927}}, "dielectric_response": {"method": "Perturbation theory in r²SCAN+rVV10 by our DFT code, on a shifted 2×2×2 mesh, with the ions' part from the harmonic modes at Γ. One soft mode can dominate that part in a cell.", "known_error": "These weren't themselves checked against measurements. In 356 oxide cells both constants were a median 2% above those of a method in VASP, whose static constant erred by about 25% against measured oxides. That one was 1.6 to 1.8 times too high for five of nine films with much La or Zr, and only 0.4 to 0.6 of the four highest measured constants, those of Nb₂O₅, SrTa₂O₆, LaLuO₃ and a bismuth borate.", "electronic_dielectric_constant": 3.02, "static_dielectric_constant": 10.6, "mean_born_charges_e": {"Al": 2.78, "La": 3.98, "O": -1.94, "Si": 3.17}}, "run_times": ["r²SCAN+rVV10 relaxation, perturbation theory with a field and Allen–Feldman sums in our DFT code (102 atoms): 432 s on 16 vCPUs (AMD EPYC)."]}